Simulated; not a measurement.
{"formula": "LaIr5P2", "space_group": "Immm", "property": "plasma frequency and Fermi velocity", "method": {"name": "r²SCAN", "program": "The DFT code and BoltzTraP2 26.3.1", "known_error": "In our tests on 28 metals, its plasma frequencies missed the measured ones by 13% in the median and were mostly too high, most of all in the magnets Fe and FeSn, at 1.7 and 2.6 times the measured."}, "notes": ["BoltzTraP2 interpolated the bands from 268 irreducible k-points. The sums over the Fermi surface are at 300 K, without spin–orbit coupling. The plasma frequency is Drude's, unscreened. All electrons are taken to have one mean free path λ, which isn't calculated. Correlations that make electrons heavier are left out."], "structure": {"cell": {"a": 3.978, "b": 6.832, "c": 9.378}, "sites": [["La", "2a", 0, 0, 0], ["Ir", "2d", 0.5, 0, 0.5], ["Ir", "8l", 0, 0.2029, 0.3515], ["P", "4j", 0.5, 0, 0.2557]], "relaxed_in": "r²SCAN", "starting_structure": "a calculated one from the Alexandria database"}, "values": {"plasma_frequency_eV": 3.6, "rms_fermi_velocity_1e5_m_per_s": 4.4, "resistivity_times_mean_free_path_1e-16_ohm_m2": 17.9, "lowest_plasma_frequency_eV": 2.65, "highest_plasma_frequency_eV": 4.49, "resistivity_times_mean_free_path_along_best_axis_1e-16_ohm_m2": 12.3, "resistivity_times_mean_free_path_along_worst_axis_1e-16_ohm_m2": 29.4}, "ground_state": {"method": "r²SCAN", "program": "dft", "energy_above_hull_meV_per_atom": 0, "magnetic_order": "none"}, "notes_on_the_results": {"notes": ["The plasma frequency is 4.49 eV along a, 3.42 along c and 2.65 along b, with a root mean square of 3.60. On their own k-mesh, these sums have 0.41 states per eV and atom at the Fermi level.", "The resistivity times λ is 12.3 × 10⁻¹⁶ Ω m² along a, 19.2 along c and 29.4 along b, with a harmonic mean of 17.9."]}, "run_times": {"this_property": ["r²SCAN single point with band energies (8 atoms, 360 k-points, bands at 106 k-points): 21 s on 4 vCPUs (AMD EPYC).", "r²SCAN single point with band energies, 2 runs (8 atoms, 360 k-points): 11 s (bands at 268 k-points) and 14 s (bands at 320 k-points) on 16 vCPUs (AMD EPYC).", "BoltzTraP2, band interpolation and Boltzmann transport, 2 runs (8 atoms, 5 bands): 6 s (106 irreducible k-points) and 6 s (268 irreducible k-points) on 4 vCPUs (Intel Xeon).", "Together these used 8.9 vCPU-minutes."]}}